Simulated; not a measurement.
{"formula": "Hf3O3N2", "space_group": "Cm", "property": "point defect", "of": {"defect": "interstitial O"}, "method": {"name": "HSE06 supercell at one k-point, with the atoms held where r²SCAN left them after a search in PBEsol, and corrected for its size", "program": "VASP 6.6.1, with our DFT code for the band gap and the permittivities, and pydefect 0.10.1 for the correction", "known_error": "This sort of defect wasn't checked systematically, but donors' levels deeper than 0.1 eV were 0.3 eV from measured ones on average, and anion vacancies' 0.5 eV."}, "notes": ["Charges from +2 to −2 were calculated, in a supercell of 80 atoms whose images lie 10.5 Å apart. There, at one mean-value k-point, away from Γ, VASP relaxed 17 defect structures with PBEsol, and then, with r²SCAN, the best at each charge that the defect held. A relaxation stops, often at its first step in the second functional, once it is predicted to gain under 4 meV more in the first or 8 meV in the second, and that gain is counted. One that runs out of steps may have up to 50 meV left. The size correction (after Kumagai and Oba) uses a static permittivity of 12 to 22 by axis.", "Each charge's spin was chosen in PBEsol, at a k-point that splits degenerate levels, so a higher one may be the true one. Only its likeliest places were calculated, so a lower one may have been missed. Only the nearest neighbours are listed, so longer bonds may be left out.", "The remaining notes are on the crystal's structure and ground state.", "The gap in r²SCAN is typically 20 to 30% too narrow, by our tests."], "caution": "Some of these results are doubtful; see the notes after them.", "values": {"host_band_gap_eV": 4.43, "stable_charges": [1, 0, -2], "transition_levels": [{"charges": "+1/0", "above_valence_band_eV": 0.46, "below_conduction_band_eV": 3.96}, {"charges": "0/-2", "above_valence_band_eV": 1.58, "below_conduction_band_eV": 2.84}]}, "structure": {"cell": {"a": 10.465, "b": 4.037, "c": 10.541, "beta": 90.37}, "sites": [["Hf", "2a", 0, 0, 0], ["Hf", "2a", 0.0023, 0, 0.378], ["Hf", "2a", 0.0527, 0, 0.6809], ["Hf", "2a", 0.6686, 0, 0.1891], ["Hf", "2a", 0.7135, 0, 0.5004], ["Hf", "2a", 0.7164, 0, 0.8716], ["O", "2a", 0.1076, 0, 0.1846], ["O", "2a", 0.1689, 0, 0.866], ["O", "2a", 0.8147, 0, 0.3211], ["O", "2a", 0.8191, 0, 0.0563], ["O", "2a", 0.9043, 0, 0.5531], ["O", "2a", 0.9083, 0, 0.8248], ["N", "2a", 0.1591, 0, 0.5114], ["N", "2a", 0.5565, 0, 0.3553], ["N", "2a", 0.5621, 0, 0.0102], ["N", "2a", 0.6225, 0, 0.6931]], "relaxed_in": "r²SCAN", "starting_structure": "a calculated one from the Alexandria database"}, "ground_state": {"method": "r²SCAN", "program": "our DFT code", "energy_above_hull_meV_per_atom": 20, "magnetic_order": "none"}, "notes_on_the_results": {"notes": ["VASP then ran HSE06 on four of the defect's structures and on the perfect cell, with the atoms held. Those are the states that were stable in r²SCAN or might become so, and the hybrid hasn't tested any other charge. The valence-band top is the perfect cell's highest level, moved by r²SCAN's step from its k-point to the true top, and the gap of 4.4 eV is HSE06's by our DFT code. These values leave out spin–orbit coupling, which narrows the ground state's gap by 0.03 eV.", "As the Fermi level rises through the gap, the defect's charge goes from +1 to 0, then −2. (+1/0) lies 0.46 eV above the valence-band top and 3.96 eV below the conduction-band bottom. (0/−2) lies 1.58 eV above the valence-band top and 2.84 eV below the conduction-band bottom. It takes more than one electron at once (negative U), and there the charge −1 lies 0.86 eV higher.", "Counting from the valence-band top, the study from r²SCAN's energies, in the same gap, has (+1/0) at 0.54 eV; (0/−2) at 1.41 eV.", "At a charge of −2, it has 2 Hf at 1.97 Å. At a charge of 0, it has 1 N at 1.44 Å. At a charge of +1, with one unpaired electron and 74% of the atoms' spin on one O and one N, it has 1 N at 1.38 Å.", "At a charge of +1, HSE06 leaves a force of 1.7 eV/Å, net of any in the perfect cell, on an atom, so that state might gain up to some tenths of an eV by relaxing.", "HSE06 often makes so wide a gap too narrow, by a few tenths of an eV or, in the widest, by over 2 eV, so levels may lie further from one edge or both than is given, and one just inside the true gap may be missed.", "The remaining notes are on the crystal's structure and ground state.", "The crystal lies 20 meV per atom above another structure of this formula, one from our own calculations in space group Cmc2_1."]}, "run_times": {"this_property": ["Our DFT code, r²SCAN single point (16 atoms, 48 k-points): 20 s on 4 vCPUs (AMD EPYC).", "Our DFT code, HSE06 single point with band energies (16 atoms, 24 k-points, bands at 3 k-points): 87 s on 16 vCPUs (AMD EPYC).", "Our DFT code, r²SCAN single point with band energies (16 atoms, 98 k-points, bands at 4 k-points): 25 s on 4 vCPUs (AMD EPYC).", "Our DFT code, r²SCAN DFPT Γ-point phonons, permittivity and Born charges with their ground state (16 atoms, 48 k-points, further k-points of its own for the field's response): 89 s on 16 vCPUs (AMD EPYC).", "pydefect, finite-size charge corrections, 22 runs: 2 to 6 s each on 4 vCPUs, summing to 51 s.", "Its runs, timed or not, include those on the perfect crystal, and the semilocal search for the defect's structures."]}}